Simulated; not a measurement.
{"formula": "Na4IrO4", "space_group": "I4/m", "property": "quasiparticle band gap", "method": {"name": "G₀W₀ from r²SCAN, without phonons or spin–orbit coupling", "program": "VASP 6.6.1", "known_error": "We have no test on such magnets, and in our tests on 16 magnetic insulators of 3d metals, G₀W₀ from r²SCAN missed the measured gap, mostly an optical one, by 0.35 eV on average and by 1.1 at worst, and was usually too narrow."}, "notes": ["Whether the gap is direct is judged in the zone of the magnetic cell, which is twice as large as the crystal's primitive cell and folds its bands.", "Spin–orbit coupling on Ir could move the gap by tenths of an eV or more, either way.", "Excitations within a partly filled d shell can absorb light far below this gap.", "VASP gives the quasiparticle levels, in the ground state's magnetic order, and our own scripts extrapolate them in k-points and basis and interpolate them between k-points.", "The remaining notes are on the crystal's structure and ground state.", "The magnetic orders were compared without spin–orbit coupling, which is strong on Ir, and can change which is lowest.", "r²SCAN can choose the wrong magnetic order, or give one to a crystal that really has none."], "caution": "Some of these results are doubtful; see the notes after them.", "structure": {"cell": {"a": 7.105, "c": 4.703}, "sites": [["Na", "8h", 0.1966, 0.4085, 0], ["Ir", "2a", 0, 0, 0], ["O", "8h", 0.0846, 0.7441, 0]], "relaxed_in": "r²SCAN", "starting_structure": "a calculated one from the Materials Project"}, "values": {"band_gap_eV": 2.76, "gap_type": "indirect, but nearly direct", "least_direct_gap_eV": 2.79, "numerical_error_eV": 0.16, "band_gap_with_spin_orbit_eV": null, "band_gap_in_r²SCAN_eV": 1.06, "quasiparticle_weight_at_valence_top": 0.72, "quasiparticle_weight_at_conduction_bottom": 0.72}, "ground_state": {"method": "r²SCAN", "program": "our DFT code", "energy_above_hull_meV_per_atom": 0, "band_gap_eV": 1.06, "band_gap_with_spin_orbit_eV": 0.96, "magnetic_order": "antiferromagnetic"}, "notes_on_the_results": {"notes": ["Other k-points, in another valley or along a flat band, lie so near an edge in energy that whether the gap is direct is too close to tell.", "By their charge within the atoms' spheres, the states at the top are 44% Ir d and 40% O p, and those at the bottom 52% Ir d and 30% O p. In these runs r²SCAN's own gap is 1.06 eV. The electrons' permittivity ε∞, in the RPA on r²SCAN's orbitals, is 3.5 on the finest mesh, and 3.9 on the one before. The quasiparticles' weights Z are 0.72 at the top and 0.72 at the bottom.", "Convergence: meshes of 2 and 16 k-points, with the screening and the empty bands cut off at 100 eV, put the two edge states 2.84 eV apart. Extrapolating the mesh changes that by 0.00 eV, and extrapolating the basis by −0.08 eV. These steps are numerical, and only their sum is G₀W₀'s gap. The basis's effect was found on a coarse mesh, in the chemical cell with parallel spins, with cutoffs of up to 400 eV, and carried to these states by a fit on their orbitals. The gap's numerical error is about ±0.16 eV, mostly from the basis.", "With spin–orbit coupling and the spins along c, the gap is 2.57 eV. The shifts are those of like states in self-consistent r²SCAN+U, at the edges' k-points and others near them in energy. That run has a U of 4 eV, starts from the collinear filling of the d orbitals, and tries no other. These values with the coupling are unsure, since on Ir the coupling may be strong enough to reorder a shell or to bring another level to the gap, which such shifts would miss.", "The remaining notes are on the crystal's structure and ground state.", "Learned potentials relaxed some other structures of this formula and put them higher, and DFT didn't calculate them, so one may still be lower."]}, "run_times": {"this_property": ["Our DFT code, r²SCAN single point with band energies (18 atoms, 160 k-points, bands at 1 k-point, spin-polarised): 15 s on 16 vCPUs (Intel Xeon)."]}}